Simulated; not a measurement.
{"formula": "RuAl", "space_group": "Pm-3m", "property": "relaxed structure and ground state", "method": {"name": "revPBE+D3", "program": "dft", "in_general": "The crystal is relaxed with density functional theory in a plane-wave PAW code, using revPBE+D3, with spin. That is revPBE, a GGA functional, with the D3(BJ) correction for dispersion forces. DFT starts from a learned potential's guess (PET-MAD or PET-OMat) where that lies near the starting structure, and from the starting structure too where the guess goes far. A few collinear magnetic orders are tried wherever a moment survives, and the relaxation keeps the starting symmetry unless such an order lowers it. All this is at 0 K, for perfectly ordered crystals, without zero-point energy, spin–orbit coupling or a Hubbard U."}, "structure": {"cell": {"a": 2.958}, "sites": [["Ru", "1a", 0, 0, 0], ["Al", "1b", 0.5, 0.5, 0.5]], "relaxed_in": "revPBE+D3", "starting_structure": "a measured one from the Crystallography Open Database", "before_relaxation": {"space_group": "Pm-3m", "cell": {"a": 2.992}, "sites": [["Ru", "1a", 0, 0, 0], ["Al", "1b", 0.5, 0.5, 0.5]]}}, "values": {"volume_Å3_per_atom": 12.94, "density_g_per_cm3": 8.22, "formation_energy_eV_per_atom": -0.698, "band_gap_eV": 0.0, "magnetic_order": "none"}, "measured": ["Measured at an unlisted temperature: a = 2.992 Å (Acta Metallurgica 41, 863, 1993; COD 1527371). The relaxed volume is 3.4% smaller."], "notes_on_the_results": {"notes": ["Relaxed RuAl: space group Pm-3m, 2 atoms in the primitive cell, 12.94 Å³ per atom, 8.22 g/cm³", "Neighbours: Ru has 8 Al at 2.56 Å and 6 Ru at 2.96 Å. Al has 8 Ru at 2.56 Å and 6 Al at 2.96 Å.", "Formation energy: −0.698 eV per atom, from hcp Ru (space group P6_3/mmc) and fcc Al (space group Fm-3m).", "Magnetism: no moments. No lower state came from starting with parallel or opposed spins.", "Band gap (revPBE+D3): none, so it is a metal. The density of states at the Fermi level, averaged over about 0.1 eV, is 0.77 per eV per atom."]}, "run_times": {"this_calculation": ["revPBE+D3 single point, 7 runs: from 1 s (2 atoms, 2,048 k-points, light settings) to 7 s (4 atoms, 1,024 k-points, spin-polarised, light settings) on 4 vCPUs, summing to 23 s.", "revPBE+D3 relaxation, 2 runs (2 atoms): 6 s (3,456 k-points, 5 steps) and 7 s (8,788 k-points, 4 steps) on 4 vCPUs (AMD EPYC).", "revPBE+D3 single point with band energies (2 atoms, 13×13×13 k-mesh, bands at 288 k-points): 2 s on 4 vCPUs (AMD EPYC).", "s-dftd3, D3 dispersion energies at several volumes (2 atoms): 1 s on 4 vCPUs (Intel Xeon).", "Together these used 2.6 vCPU-minutes."]}}